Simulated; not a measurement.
{"formula": "C13H10O3", "space_group": "P-1", "property": "band gap", "method": {"name": "HSE06, without phonons or spin–orbit coupling, but for the values that name the coupling", "program": "dft", "known_error": ""}, "notes": ["Coordinates of k are in the reciprocal axes of the conventional cell."], "structure": {"cell": {"a": 7.218, "b": 7.439, "c": 9.331, "alpha": 75.53, "beta": 78.72, "gamma": 80.23}, "sites": [["C", "2i", 0.018, 0.1898, 0.056], ["C", "2i", 0.0472, 0.6837, 0.0733], ["C", "2i", 0.0563, 0.4238, 0.3436], ["C", "2i", 0.0761, 0.9173, 0.8101], ["C", "2i", 0.1194, 0.3749, 0.8341], ["C", "2i", 0.1201, 0.5032, 0.6992], ["C", "2i", 0.214, 0.1832, 0.0322], ["C", "2i", 0.2227, 0.6098, 0.1192], ["C", "2i", 0.227, 0.4788, 0.2552], ["C", "2i", 0.2365, 0.9854, 0.2671], ["C", "2i", 0.3275, 0.8745, 0.3957], ["C", "2i", 0.3299, 0.08, 0.1364], ["C", "2i", 0.4125, 0.3955, 0.3084], ["H", "2i", 0.0625, 0.3203, 0.4483], ["H", "2i", 0.2512, 0.5472, 0.6321], ["H", "2i", 0.2729, 0.9306, 0.496], ["H", "2i", 0.2928, 0.7314, 0.4216], ["H", "2i", 0.3542, 0.6517, 0.0499], ["H", "2i", 0.4094, 0.2499, 0.3686], ["H", "2i", 0.4436, 0.4716, 0.3856], ["H", "2i", 0.4824, 0.0794, 0.121], ["H", "2i", 0.4814, 0.8739, 0.3687], ["H", "2i", 0.4688, 0.5995, 0.7841], ["O", "2i", 0.0452, 0.985, 0.2925], ["O", "2i", 0.2442, 0.9353, 0.7731], ["O", "2i", 0.2789, 0.2923, 0.8986]], "relaxed_in": "r²SCAN+rVV10", "starting_structure": "a measured one from the Crystallography Open Database"}, "values": {"band_gap_eV": 3.73, "gap_type": "direct", "valence_top_at": "zone-boundary point k = (0.5, 0.5, 0.5)", "conduction_bottom_at": "zone-boundary point k = (0.5, 0.5, 0.5)", "least_direct_gap_eV": 3.73, "band_gap_with_spin_orbit_eV": 3.73}, "ground_state": {"method": "r²SCAN+rVV10", "program": "dft", "energy_above_hull_meV_per_atom": 202, "band_gap_eV": 3.06, "magnetic_order": "none"}, "notes_on_the_results": {"notes": ["The conduction bands are as low at a point near k = (0.25, 0.48, 0.43), to within 0.01 eV.", "Spin–orbit coupling doesn't change the gap in r²SCAN on this structure, and so is taken not to change HSE06's."]}, "run_times": {"this_property": ["HSE06 single point with band energies (52 atoms, 18 k-points, bands at 7 k-points): 22 s on 16 vCPUs (AMD EPYC).", "r²SCAN single point, 2 runs (52 atoms): 5 s (24 k-points) and 18 s (90 k-points) on 16 vCPUs (AMD EPYC).", "r²SCAN single point with band energies, 2 runs (52 atoms, 24 k-points): 11 s (bands at 34 k-points) and 15 s (bands at 91 k-points) on 16 vCPUs (AMD EPYC).", "r²SCAN+SOC single point with band energies (52 atoms, 24 k-points, with a search for the band edges over many further k-points): 30 s on 16 vCPUs (Intel Xeon).", "Together these used 27 vCPU-minutes.", "Of these, the runs added for a study of the band edges with spin–orbit coupling (methods run: r²SCAN, r²SCAN+SOC) used 21 vCPU-minutes.", "A calculation may also rest on runs that weren't added for it."]}}